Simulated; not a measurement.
{"formula": "RaBeH4", "space_group": "Ama2", "property": "electric field gradients and quadrupole couplings", "method": {"name": "r²SCAN", "program": "dft", "known_error": "In our tests on 74 crystals, 83 quadrupole couplings of various elements lay typically 10% from the measured ones, and within 25% four times in five, though small ones can be far off."}, "notes": ["The gradients are for atoms at rest. Vzz is the tensor's principal value of largest size. A coupling is the size of eQVzz/h, for the isotope's tabulated quadrupole moment Q (Stone, IAEA, INDC(NDS)-0833, 2021). A site's number counts its element's sites in the structure's order.", "We haven't compared a gradient at Ra with measurement, so the known error doesn't cover it.", "Our tests had no ²H.", "The values leave out spin–orbit coupling.", "The remaining notes are on the crystal's structure and ground state.", "Nearly all the compounds of Ra from which the hull is built are copies of like elements' compounds, so a missing competing phase is likelier than usual.", "The gap in r²SCAN is typically 20 to 30% too narrow, by our tests."], "structure": {"cell": {"a": 8.824, "b": 8.693, "c": 4.543}, "sites": [["Ra", "4a", 0, 0, 0], ["Be", "4b", 0.25, 0.1391, 0.4625], ["H", "4b", 0.25, 0.1463, 0.1502], ["H", "4b", 0.25, 0.478, 1.0464], ["H", "8c", 0.1081, 0.2029, 0.5608]], "relaxed_in": "r²SCAN", "starting_structure": "a guess, made by putting other elements into another crystal's structure, with its cell estimated from like compounds, by learned potentials and a fit to DFT's volumes"}, "values": {"sites": {"Ra": {"Vzz_1e21_V_per_m2": -25.5, "asymmetry": 0.23}, "Be": {"Vzz_1e21_V_per_m2": 0.114, "asymmetry": 0.09, "Vzz_axis": "at 72° to the line to its nearest atom, an H", "isotope": "9Be", "quadrupole_coupling_size_MHz": 0.146, "highest_NQR_line_MHz": 0.073}, "H1": {"Vzz_1e21_V_per_m2": 0.81, "asymmetry": 0.31, "isotope": "2H", "quadrupole_coupling_size_MHz": 0.056, "highest_NQR_line_MHz": 0.046}, "H2": {"Vzz_1e21_V_per_m2": 0.72, "asymmetry": 0.03, "isotope": "2H", "quadrupole_coupling_size_MHz": 0.05, "highest_NQR_line_MHz": 0.038}, "H3": {"Vzz_1e21_V_per_m2": 0.85, "asymmetry": 0.21, "isotope": "2H", "quadrupole_coupling_size_MHz": 0.058, "highest_NQR_line_MHz": 0.047}}}, "ground_state": {"method": "r²SCAN", "program": "dft", "energy_above_hull_meV_per_atom": 0, "magnetic_order": "none"}, "notes_on_the_results": {"notes": ["Among the atoms of Be, Vzz lies along 2 different directions."]}, "run_times": {"this_property": ["r²SCAN single point with electric field gradients (12 atoms, 256 k-points): 15 s on 4 vCPUs (Intel Xeon)."]}}